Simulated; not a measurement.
{"fragment": "Al(Me-amd)(CH3)2", "formula": "AlC6H15N2", "abbreviations": {"Me-amd": "N,N'-dimethylacetamidinate, C4H9N2"}, "face": "RuAl(110)", "about": "Part of a network of reactions for the thermal atomic layer deposition of RuAl on itself. The slab was cut from the crystal at rev-vdW-DF2's lattice (a = 2.993 Å), and is 6.3 Å thick, with its lowest 50% of atoms held and Al and Ru outermost. In rev-vdW-DF2 its surface energy is 42% above that of the lowest face that was tried, (100), at chemical potentials midway between those of the film's equilibria with its two neighbouring solids. In rev-vdW-DF2's tests of this slab with Cl, CO and an adatom, a finer k-mesh than the energies' moved an energy of adsorption by up to 0.007 eV (0.4%), a wider cell (where the site was the same) by 0.01 eV (0.6%), and more held layers by 0.05 eV (2.7%), where the percentages are of those energies' mean size. The clean slab has no moment in rev-vdW-DF2, but r²SCAN+rVV10 has a magnetic state that is 1 meV an atom lower, which isn't used.", "method": "Plane-wave PAW DFT. rev-vdW-DF2 made the structures and vibrations, from starts that learned potentials proposed, and r²SCAN+rVV10, optB88-vdW and RPBE are single points on those structures. optB88-vdW is close kin to rev-vdW-DF2, so their agreement shows little, and RPBE has no dispersion, so it binds large fragments too weakly. A star marks what is adsorbed. Each fragment is alone in its cell on a clean face, where a film that grows is crowded and rough. Energies are electronic, with no zero-point energy unless they say so. The slab is Al32Ru32, with its lowest 32 atoms held, in a cell of 1.01 nm² by 25 Å, with a dipole correction. Its k-mesh is 2×2 shifted for structures and 3×3 for energies, which are extrapolated from a Gaussian smearing of 0.2 eV. Each energy had a search for lower electronic states. rev-vdW-DF2's also tested for a magnet, and the other methods have spin only where it found one. Free molecules and solids were relaxed in rev-vdW-DF2 too, in cells and meshes of their own, and each method has one cutoff for them and the slab. Atoms count as bonded within 1.22 times the sum of their covalent radii plus 0.1 Å, and hollows of different stacking aren't told apart. Wavenumbers are with the slab held still, so by the reduced mass the stretch of a bond to one of its atoms is too low, by up to about half where that atom is much the lighter.", "search": "The learned potential PET-MAD relaxed 112 starts, which were made by docking it at random sites. It then tried 96 changes to the lowest. Another learned potential relaxed 144 more starts. DFT relaxed 5 of the proposed structures.", "known_errors": ["Against 9 binding energies of H, O and small molecules on Ru, Rh and Ir, derived from measurements, the mean absolute error was 0.33 eV (29% of the mean size) in rev-vdW-DF2, 0.49 (43%) in r²SCAN+rVV10, 0.33 (29%) in optB88-vdW and 0.29 (25%) in RPBE. In rev-vdW-DF2, all of them were too strong. RPBE's error is mostly that of NH₃ and two alkanes, which it binds too weakly or not at all. In rev-vdW-DF2, 7 differences between them of over 0.2 eV (0.61 on average) were 25% off, and 100% had the right sign. So rev-vdW-DF2 missed our pass mark (0.2 eV and 25%, with differences under 50% off and 85% right in sign). Trends between faces are barely tested. No measured case had a halogen, a precursor or a large ligand, or was on Mo or a compound.", "In all 26 whole reactions that were checked against tabulated enthalpies (of metal halides, carbonyls and RuO₄), all four methods put the way from the gaseous precursor to the film too far uphill, by a mean 1.6 to 1.9 eV a molecule (47% to 57% of the mean size). Their spread doesn't show this error, and how it's shared among the steps is unknown.", "A random 75 early fragments were searched again, about three times as hard and from another seed. In rev-vdW-DF2 that found a state over 0.1 eV lower (3% of a mean formation energy) in 6 of them, by at most 0.8 eV. The larger ones among them had had about 50 to 65 starts on PET-MAD, where later ones have 112."], "first_starts_that_became_something_else_on_PET-MAD": {"Al(Me-amd)(CH3)* + CH3*": 31, "Al(Me-amd)* + 2 CH3*": 2, "Al(CH3)2* + Me-amd*": 1, "Al(CH3NC(CH2)NCH3)(CH3)2* + H*": 1, "others": 1}, "adsorption_energy_eV": {"reaction": "Al(Me-amd)(CH3)2(g) → Al(Me-amd)(CH3)2*", "rev-vdW-DF2": -2.09, "r²SCAN+rVV10": -2.47, "optB88-vdW": -2.05, "RPBE": 0.04, "range": "2.51 eV, 151% of their mean size (0.42 eV without RPBE)", "signs": "differ, but only by RPBE's"}, "formation_energy_eV": {"reaction": "Al(solid) + 6 CH4(g) + 2 NH3(g) → Al(Me-amd)(CH3)2* + 7.5 H2(g)", "rev-vdW-DF2": 2.5, "r²SCAN+rVV10": 2.78, "optB88-vdW": 2.24, "RPBE": 5.68, "range": "3.44 eV, 104% of their mean size (0.54 eV without RPBE)", "signs": "agree"}, "desorption": {"about": "Whole, by detailed balance with an ideal gas, assuming that every collision sticks with no barrier, on 15 sites a nm². It may react sooner. The adsorbate's atoms vibrate harmonically on a rigid slab, with imaginary modes and those under 50 cm⁻¹ raised to that, which understates the entropy of what is loosely bound.", "°C": [200, 300, 400], "rev-vdW-DF2_zero_point_change_on_adsorbing_eV": 0.04, "free_energy_of_adsorption_at_10_Pa_eV": {"rev-vdW-DF2": [-0.41, -0.07, 0.28], "r²SCAN+rVV10": [-0.79, -0.45, -0.1], "optB88-vdW": [-0.37, -0.03, 0.32]}, "log10_rate_constant_per_s": {"rev-vdW-DF2": [-0.6, 3.2, 5.8], "r²SCAN+rVV10": [-4.6, -0.1, 3.0], "optB88-vdW": [-0.1, 3.6, 6.1], "range": [4.5, 3.7, 3.1]}, "unbound_at_this_structure_or_too_weakly_bound_for_a_rate_in": ["RPBE"]}, "in_rev-vdW-DF2": {"bonded": "Al to 1 Al and 2 Ru; C to 1 Ru; N to 1 Al; N to 1 Ru", "bonds_to_the_slab_Å": {"Al1–Ru(s)": [2.51, 2.58], "Al1–Al(s)": [2.68], "C6–Ru(s)": [2.38], "N14–Al(s)": [2.01], "N20–Ru(s)": [2.28]}, "own_bonds_Å": {"Al1–C2": 1.98, "Al1–C6": 2.12, "C10–N14": 1.47, "N14–C15": 1.33, "C15–C16": 1.5, "Al1–N20": 2.06, "C15–N20": 1.37, "N20–C21": 1.48}, "bader_charge_e": -0.11, "bader_charges_e": {"Al1": 2.04, "C2": -0.69, "C6": -0.55, "C10": 0.31, "N14": -1.32, "C15": 0.94, "C16": 0.01, "N20": -1.26, "C21": 0.3}, "work_function_eV": {"clean": 4.91, "with_it": 3.56}, "d_band_centre_of_the_bonded_atoms_when_clean_eV": -0.83, "largest_move_of_a_slab_atom_Å": 0.23, "wavenumbers_cm-1": "60 69 80 98 112 130 144 159 171 180 185 192 209 234 244 251 268 304 318 349 392 405 433 519 536 556 606 610 645 662 678 797 936 996 1015 1067 1080 1086 1119 1124 1175 1199 1320 1338 1356 1366 1390 1394 1396 1399 1410 1414 1420 1429 1442 1445 1491 2667 2789 2902 2909 2917 2947 2970 2980 2985 2987 2997 2999 3036 3050 3065", "poses_and_their_eV_above_it_on_the_structures_mesh": [["Al to 2 Al and 1 Ru; C to 2 Ru; H to 1 Ru; N to 1 Ru; C to 1 Ru; N to 1 Al and 1 Ru", 0.0], ["Al to 1 Al and 2 Ru; C to 1 Ru; N to 1 Al; N to 1 Ru", 0.0], ["Al to 1 Al and 2 Ru; N to 1 Al and 1 Ru; C to 1 Ru; N to 1 Ru", 0.02], ["Al to 1 Al and 2 Ru; C to 1 Ru; N to 1 Ru (×2)", 0.11]], "structure_Å": "Al1 0.00 0.00 2.08; C2 -1.17 0.64 3.54; H3 -0.86 0.27 4.54; H4 -1.14 1.74 3.57; H5 -2.22 0.35 3.39; C6 1.83 0.99 2.51; H7 1.71 0.23 3.32; H8 2.92 0.99 2.38; H9 1.54 1.95 2.95; C10 3.67 -2.08 2.65; H11 4.36 -1.48 2.00; H12 3.64 -1.55 3.61; H13 4.12 -3.08 2.78; N14 2.35 -2.13 2.00; C15 1.30 -2.44 2.74; C16 1.43 -3.22 4.02; H17 2.47 -3.55 4.17; H18 0.80 -4.12 3.97; H19 1.11 -2.64 4.89; N20 0.06 -2.04 2.31; C21 -1.10 -2.59 3.06; H22 -1.24 -3.66 2.81; H23 -2.00 -2.05 2.76; H24 -0.98 -2.48 4.15; Al(s) -1.28 0.86 -0.11; Ru(s) -0.44 -1.63 0.12; Ru(s) 1.34 0.94 0.18; Al(s) 2.16 -1.53 0.09"}, "doubts": ["Some of these results are doubtful; see the notes after them."], "notes_on_the_results": {"doubts": ["In DFT 1 of its 5 starts didn't stay whole, and the lowest of those became Al(Me-amd)(CH3)* + CH3*, so this minimum may be a high and short-lived one, whose energy is no guide to how strongly the face binds it."]}, "run_times": ["a search for a fragment's poses with the learned potential PET-MAD (88 atoms): 771 s on 16 vCPUs (AMD EPYC).", "relaxations with a learned potential, and not DFT (88 atoms): 47 s on one shared H100.", "rev-vdW-DF2 relaxation of a slab, 6 runs (64 to 88 atoms): 22 to 211 s each on 16 vCPUs (AMD EPYC, Intel Xeon).", "rev-vdW-DF2 single point on a slab, with a search for lower electronic states, 4 runs (64 to 88 atoms): 15 to 615 s each on 16 vCPUs (AMD EPYC, Intel Xeon).", "r²SCAN+rVV10 single point on a slab, with a search for lower electronic states, 2 runs (64 to 88 atoms): 168 to 202 s each on 16 vCPUs (AMD EPYC, Intel Xeon).", "optB88-vdW single point on a slab, with a search for lower electronic states, 2 runs (64 to 88 atoms): 29 to 44 s each on 16 vCPUs (AMD EPYC).", "RPBE single point on a slab, with a search for lower electronic states, 2 runs (64 to 88 atoms): 24 to 37 s each on 16 vCPUs (AMD EPYC).", "rev-vdW-DF2 force constants of an adsorbate by finite differences in the DFT code, 4 runs (88 atoms): 395 to 1,269 s each on 16 vCPUs (AMD EPYC, Intel Xeon)."]}